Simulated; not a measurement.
{"formula": "MgGeTe2", "space_group": "R-3m", "property": "point defect", "of": {"defect": "Mg vacancy"}, "method": {"name": "HSE06 supercell at one k-point, with the atoms held where r²SCAN+rVV10 left them after a search in PBEsol, and corrected for its size", "program": "VASP 6.6.1, with our DFT code for the band gap and the permittivities, and pydefect 0.10.1 for the correction"}, "notes": ["At a charge of 0 or above, the vacancy's holes can bond the anions around it in many ways. So further starting structures brought those anions together, or moved one towards the empty site. The most promising new structures, if any, were also relaxed in r²SCAN+rVV10, and count where it finds them clearly lower. A still lower one isn't ruled out.", "A shallow level's depth isn't the hybrid's own, since the model takes its mass and permittivity from the study in r²SCAN."], "caution": "Some of these results are doubtful; see the notes after them.", "structure": {"cell": {"a": 4.226, "c": 20.531}, "sites": [["Mg", "3a", 0, 0, 0], ["Ge", "3b", 0, 0, 0.5], ["Te", "6c", 0, 0, 0.2508]], "relaxed_in": "r²SCAN+rVV10", "starting_structure": "a calculated one from the Alexandria database"}, "values": {"host_band_gap_eV": 0.63, "stable_charges": [0, -1, -2], "transition_levels": [{"charges": "0/-1", "above_valence_band_eV": 0.0, "below_conduction_band_eV": 0.63, "kind": "shallow acceptor"}, {"charges": "-1/-2", "above_valence_band_eV": 0.0, "below_conduction_band_eV": 0.63, "kind": "shallow acceptor"}]}, "ground_state": {"method": "r²SCAN+rVV10", "program": "our DFT code", "energy_above_hull_meV_per_atom": 80, "magnetic_order": "none"}, "notes_on_the_results": {"notes": ["Charges from +2 to −2 were calculated, in a supercell of 48 atoms whose images lie 11.1 Å apart. There, at one mean-value k-point, away from Γ, VASP relaxed twelve defect structures with PBEsol, and then, with r²SCAN+rVV10, the best at each charge that the defect held. A relaxation stops, often at its first step in the second functional, once it is predicted to gain under 4 meV more in the first or 8 meV in the second, and that gain is counted. One that runs out of steps may have up to 50 meV left. The size correction (after Kumagai and Oba) uses a static permittivity of 61 to over 200 by axis.", "VASP then ran HSE06 on two of the defect's structures and on the perfect cell, with the atoms held. Those are the states that were stable in r²SCAN or might become so, and the hybrid hasn't tested any other charge. The valence-band top is the perfect cell's highest level, moved by r²SCAN's step from its k-point to the true top, and the gap of 0.6 eV is HSE06's by our DFT code. These values leave out spin–orbit coupling, which narrows the ground state's gap by 0.07 eV.", "As the Fermi level rises through the gap, the defect's charge goes from 0 to −1, then −2. (0/−1) is shallow: no deeper state of its hole was found, and a hydrogen-like model with a calculated band mass of 0.87 free-electron masses binds it by under 0.01 eV. (−1/−2) is shallow: no deeper state of its hole was found, and a hydrogen-like model with a calculated band mass of 0.87 free-electron masses binds it by under 0.01 eV. No positive state was found to be stable in the gap.", "Counting from the valence-band top, the study from r²SCAN+rVV10's energies, in the same gap, has (0/−1) shallow, under 0.01 eV from the valence-band top by a hydrogen-like model; (−1/−2) shallow, under 0.01 eV from the valence-band top by a hydrogen-like model.", "At a charge of −2, its 6 nearest Te (at first 2.97 Å away) move about 0.05 Å outwards.", "In HSE06 some of the charge is in a band at a charge of −1, so that state is left out.", "These further numbers aren't settled. A state at a charge of −1 isn't counted, since some of the charge is in a band. If it is counted, then by HSE06's own states, at −1 and −2, (−1/−2) lies 0.21 eV inside the valence band. The energy of so spread a hole depends on the cell. At its one k-point, the perfect crystal's highest filled level lies 0.33 eV below the valence-band top, and the hole gains up to 0.10 eV by exchange with itself.", "The remaining notes are on the crystal's structure and ground state.", "In r²SCAN+rVV10, a gap as narrow as this crystal's is often half the real one, or less."], "on_the_method": {"known_error": "This sort of defect wasn't checked systematically, but donors' levels deeper than 0.1 eV were 0.3 eV from measured ones on average, and anion vacancies' 0.5 eV."}}, "run_times": {"this_property": ["Our DFT code, r²SCAN single point, 2 runs (4 atoms): 5 s (108 k-points) and 5 s (392 k-points) on 4 vCPUs (AMD EPYC).", "Our DFT code, r²SCAN single point with band energies, 5 runs (4 atoms): from 5 s (242 k-points, bands at 19 k-points) to 9 s (242 k-points, bands at 150 k-points) on 4 vCPUs, summing to 33 s.", "Our DFT code, HSE06 single point with band energies (4 atoms, 196 k-points, bands at 7 k-points): 70 s on 16 vCPUs (Intel Xeon).", "Our DFT code, r²SCAN DFPT Γ-point phonons, permittivity and Born charges with their ground state (4 atoms, 196 k-points, 784-point k-mesh for the density and further k-points of its own for the field's response): 92 s on 4 vCPUs (Intel Xeon).", "Our DFT code, r²SCAN DFPT Γ-point phonons with their ground state (4 atoms, 500 k-points): 17 s on 16 vCPUs (Intel Xeon).", "pydefect, finite-size charge corrections, 9 runs: 2 to 3 s each on 4 vCPUs (AMD EPYC), summing to 21 s.", "Its runs, timed or not, include those on the perfect crystal, and the semilocal search for the defect's structures."]}}